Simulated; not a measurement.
{"formula": "MgFeV(P2O7)2", "space_group": "P1", "property": "magnetic ordering temperature, exchange couplings and magnons", "method": {"name": "r²SCAN+U (U = 2.5 eV on Fe and 1 eV on V) fit to collinear orders' energies, with a classical Monte Carlo", "program": "The DFT code and UppASD 6.0.2", "known_error": "On oxides and fluorides with a U it was mostly too low, and came within a quarter of the measured ordering temperature for 7 of 9 in our first test but only 1 of 11 in a second, where it gave 0.1 to 2 times the measured one, and it was far too high for a ferromagnetic iodide."}, "notes": ["The couplings are from the energies of collinear orders, with the relaxed crystal held. 27 runs were made, in cells of up to 42 atoms. The k-meshes have 20 to 48 points.", "The magnons are from linear spin-wave theory without anisotropy.", "The Curie–Weiss temperature is much rougher than an ordering temperature, and can have the wrong sign where couplings compete.", "A coupling's neighbours are the number of such pairs that an atom of its first site has, on average.", "With a U the couplings and magnons may still be too strong. Classical spins order too low, which can hide that in the temperature.", "The remaining notes are on the crystal's structure and ground state.", "In our tests on oxides, the gap in r²SCAN with a U missed measured ones by 0.5 eV on average, and was about as often too wide as too narrow.", "r²SCAN+U can choose the wrong magnetic order, or give one to a crystal that really has none."], "structure": {"cell": {"a": 4.885, "b": 6.869, "c": 8.221, "alpha": 90.1, "beta": 88.61, "gamma": 70.92}, "sites": [["Mg", "1a", -0.0029, -0.0074, 0.008], ["Fe", "1a", 1.0106, 0.9633, 0.62], ["V", "1a", 0.5788, 0.4294, 0.1441], ["P", "1a", 0.0273, 0.6087, 0.9163], ["P", "1a", 0.186, 0.1787, 0.3214], ["P", "1a", 0.4156, 0.2078, 0.8171], ["P", "1a", 0.5956, 0.7805, 0.4143], ["O", "1a", 0.0677, 0.1872, 0.4927], ["O", "1a", 0.1993, 0.6616, 0.0549], ["O", "1a", 0.2014, 0.0881, 0.8295], ["O", "1a", 0.2373, 0.4464, 0.794], ["O", "1a", 0.3311, 0.3364, 0.2885], ["O", "1a", 0.4051, 0.7868, 0.5632], ["O", "1a", 0.4187, 0.9542, 0.2873], ["O", "1a", 0.5719, 0.1964, 0.9801], ["O", "1a", 0.6193, 0.1539, 0.6735], ["O", "1a", 0.6688, 0.5848, 0.3136], ["O", "1a", 0.7928, 0.5265, 0.9728], ["O", "1a", 0.8701, 0.8267, 0.4516], ["O", "1a", 0.9178, 0.8097, 0.8217], ["O", "1a", 0.9593, 0.1836, 0.1924]], "relaxed_in": "r²SCAN+U (U = 2.5 eV on Fe and 1 eV on V)", "starting_structure": "a calculated one from the Materials Project"}, "values": {"neel_temperature_K": 7.7, "mean_field_temperature_K": 13, "curie_weiss_temperature_K": -4.6, "model_keeps_the_order": true, "magnon_bandwidth_meV": 2.5, "fastest_magnon_speed_km_per_s": 0.66, "slowest_magnon_speed_km_per_s": 0.19, "mean_spins_with_what_they_induce_μB": {"Fe": 5.0, "V": 2.0}, "chief_couplings": [{"pair": "Fe–Fe", "distance_Å": 4.89, "neighbours": 2, "spins": "opposed", "J_meV": -0.96}, {"pair": "Fe–Fe", "distance_Å": 7.01, "neighbours": 2, "spins": "parallel", "J_meV": -0.01}, {"pair": "V–V", "distance_Å": 4.89, "neighbours": 2, "spins": "opposed", "J_meV": 0.4}, {"pair": "V–V", "distance_Å": 7.01, "neighbours": 2, "spins": "parallel", "J_meV": 0.01}, {"pair": "Fe–V", "distance_Å": 5.1, "neighbours": 1, "spins": "opposed", "J_meV": -0.29}, {"pair": "Fe–V", "distance_Å": 5.33, "neighbours": 1, "spins": "parallel", "J_meV": -0.09}, {"pair": "Fe–V", "distance_Å": 5.41, "neighbours": 1, "spins": "opposed", "J_meV": 0.14}, {"pair": "Fe–V", "distance_Å": 5.8, "neighbours": 1, "spins": "parallel", "J_meV": 0.05}, {"pair": "Fe–V", "distance_Å": 6.21, "neighbours": 1, "spins": "parallel", "J_meV": 0.98}, {"pair": "Fe–V", "distance_Å": 6.21, "neighbours": 1, "spins": "parallel", "J_meV": 0.51}, {"pair": "Fe–V", "distance_Å": 6.41, "neighbours": 1, "spins": "opposed", "J_meV": -0.56}, {"pair": "Fe–V", "distance_Å": 6.55, "neighbours": 1, "spins": "opposed", "J_meV": -0.22}]}, "ground_state": {"method": "r²SCAN+U", "program": "dft", "energy_above_hull_meV_per_atom": 26, "magnetic_order": "antiferromagnetic"}, "notes_on_the_results": {"notes": ["They are fitted to E = −Σ J e·e over pairs of unit vectors, so a positive J favours parallel spins. There are 16 couplings, out to 8.2 Å, which take in those of longer bonds. Of the couplings, 4 are too small to tell from none, and taken as none. The fit has no separate term for 3 bonds within that reach, the shortest at 7.82 Å, so their couplings are either missing or taken in by others. The fit misses the energies by 0.01 meV per spin, where those energies span 2.8 meV per spin.", "All of one atom's couplings add up to: Fe +4.29, V +1.61 meV. In such a sum each counts as positive where it favours this order. In the model, parallel spins lie 1.5 meV per spin above this order, with the structure held.", "In the model this order is stable against every small turn, so no spiral, canting or other order lies lower.", "With the same couplings, quantum spins that all had one S would have mean-field and Curie–Weiss temperatures (S + 1)/S times as large as these classical ones. But the model's moments differ in size, and if the real spins do too, no such factor holds."]}, "run_times": {"this_property": ["r²SCAN+U single point, 27 runs (spin-polarised): from 18 s (21 atoms, 48 k-points) to 61 s (42 atoms, 36 k-points) on 16 vCPUs (AMD EPYC), summing to 16 min.", "UppASD, classical Heisenberg Monte Carlo temperature scan with the model's ground state and spin waves (4 spins and 24 couplings per cell, supercells of some thousands of spins): 19 s on 16 vCPUs (AMD EPYC).", "Together these used 4.4 vCPU-hours."]}}